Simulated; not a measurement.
{"formula": "Sr2Pd4GaSi3", "space_group": "P-4m2", "property": "relaxed structure and formation energy", "method": {"name": "r²SCAN", "program": "dft", "known_error": "On alloys and other crystals with few anions or none in our tests, it missed measured formation enthalpies by 0.05 eV per atom and volumes by 1.5% on average. Its competing phases and elements may have used any of our builds. Put on one zero, their energies agreed within 0.13 meV per atom in nine of ten, but about one magnetic run in fifty ended in another state."}, "notes": ["A learned potential took the relaxation's first steps, and DFT finished it. No distortion of lower symmetry was looked for, except any that an order of spins or orbitals brings, so the crystal may be unstable against one.", "The hull is built from a list of measured and predicted phases of these elements, in the same method. Most of those were relaxed by a learned potential and then loosely by DFT, which in a few left the potential's cell as it was.", "In our tests the cohesive energies of 22 transition metals missed by 0.4 eV per atom on average, and a compound carries its elements' errors in proportion.", "The states at the Fermi level are averaged over about 0.1 eV.", "A label such as Pd1 counts that element's sites, in the structure's order.", "Our list of phases has no other structure of this formula, so none was compared."], "structure": {"cell": {"a": 4.334, "c": 10.015}, "sites": [["Sr", "2g", 0, 0.5, 0.2508], ["Pd", "1a", 0, 0, 0], ["Pd", "1b", 0.5, 0.5, 0], ["Pd", "2g", 0, 0.5, 0.6314], ["Ga", "1c", 0.5, 0.5, 0.5], ["Si", "1d", 0, 0, 0.5], ["Si", "2g", 0, 0.5, 0.8798]], "relaxed_in": "r²SCAN", "before_relaxation": {"source": "a calculated one from the Alexandria database", "space_group": "P-4m2", "cell": {"a": 4.398, "c": 9.908}, "sites": [["Sr", "2g", 0, 0.5, 0.2503], ["Pd", "1a", 0, 0, 0], ["Pd", "1b", 0.5, 0.5, 0], ["Pd", "2g", 0, 0.5, 0.6316], ["Ga", "1c", 0.5, 0.5, 0.5], ["Si", "1d", 0, 0, 0.5], ["Si", "2g", 0, 0.5, 0.8816]]}}, "values": {"formation_energy_eV_per_atom": -0.746, "energy_above_hull_meV_per_atom": 20, "cohesive_energy_eV_per_atom": 4.43, "band_gap_eV": 0.0, "states_at_fermi_level_per_eV_per_atom": 0.49, "unenhanced_sommerfeld_coefficient_mJ_per_K2_per_mol_of_atoms": 1.15, "density_g_per_cm3": 6.67, "volume_Å3_per_atom": 18.81, "magnetic_order": "none", "dimensions_of_bonding": 3, "is_polar": false, "nearest_neighbours_Å": {"Pd–Si": 2.48, "Pd–Ga": 2.54, "Sr–Pd": 3.28}, "neighbours": {"Sr": "8 Pd (4 at 3.28 and 4 at 3.32 Å), 2 Ga at 3.31 Å and 6 Si (2 at 3.31 and 4 at 3.33 Å) [1 more Si at 3.72 Å]", "Pd1 and Pd2": "4 Si at 2.48 Å, 4 Pd at 3.06 Å and 4 Sr at 3.32 Å", "Pd3": "3 Si (1 at 2.49 and 2 at 2.54 Å), 2 Ga at 2.54 Å and 4 Sr at 3.28 Å", "Ga": "4 Pd at 2.54 Å, 4 Si at 3.06 Å and 4 Sr at 3.31 Å", "Si1": "4 Pd at 2.54 Å, 4 Ga at 3.06 Å and 4 Sr at 3.31 Å", "Si2": "5 Pd (4 at 2.48 and 1 at 2.49 Å) and 4 Sr at 3.33 Å [1 more Sr at 3.72 Å]"}, "shortest_distances_of_other_pairs_Å": {"Si–Si": 3.9}, "lowest_mixture_of_other_formulas": [{"formula": "SrPd2Si2", "space_group": "I4/mmm", "share_of_atoms": 0.714, "formation_energy_eV_per_atom": -0.763, "structure_is_from": "the Materials Project"}, {"formula": "SrPd3Ga2", "space_group": "P6/mmm", "share_of_atoms": 0.171, "formation_energy_eV_per_atom": -0.812, "structure_is_from": "OQMD"}, {"formula": "SrPdGa3", "space_group": "Cmcm", "share_of_atoms": 0.071, "formation_energy_eV_per_atom": -0.659, "structure_is_from": "the Materials Project"}, {"formula": "SrPdSi", "space_group": "P2_13", "share_of_atoms": 0.043, "formation_energy_eV_per_atom": -0.807, "structure_is_from": "the Materials Project"}], "energy_above_that_mixture_meV_per_atom": 20}, "notes_on_the_results": {"notes": ["The formation energy is relative to fcc Sr (ferromagnetic in r²SCAN, unlike the real metal; the moments lower that metal by about 8 meV per Sr atom), fcc Pd (ferromagnetic in r²SCAN, unlike the real metal; the moments lower that metal by about 10 meV per Pd atom), α-Ga and diamond Si.", "No lower state came from starting with parallel spins."]}, "run_times": {"relaxation_and_ground_state": ["The learned potential PET-MAD, first guess at the structure, which DFT may not use (10 atoms): 13 s on 4 vCPUs (Intel Xeon).", "r²SCAN single point, 5 runs (10 atoms): from 10 s (192 k-points, light settings) to 26 s (486 k-points) on 4 vCPUs (AMD EPYC), summing to 94 s.", "r²SCAN relaxation (10 atoms, 196 k-points, 5 steps): 28 s on 4 vCPUs (AMD EPYC).", "r²SCAN relaxation (10 atoms, 486 k-points, 5 steps): 16 s on 16 vCPUs (AMD EPYC).", "r²SCAN single point with band energies (10 atoms, 256 k-points, bands at 126 k-points): 14 s on 16 vCPUs (AMD EPYC).", "Together these used 17 vCPU-minutes."]}}